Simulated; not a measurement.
{"title": "On HfF₄(100), one Hf atom takes 3 NMe₂ in exchange for the surface's halide", "sort": "ligand exchange", "process": "A model of a step in thermal atomic layer etching. Materials and reagents are varied systematically, so this pair needn't be a known or workable etch.", "surface": "HfF₄(100). The reacting atom is one of the top Hf atoms, chosen for its low coordination. It starts with 6 F as neighbours, of which 1 F is terminal.", "notation": "Each energy is that of its equation's right side less the left, so it's negative where energy is released. What isn't in square brackets is a gas. NMe₂ is dimethylamide.", "series": [{"series": "On fluorides and fluorinated surfaces, a metal atom takes 3 NMe₂ in exchange for the surface's halide", "what_changes": "the surface", "here": "HfF₄(100)"}, {"series": "On surfaces of HfF₄, a metal atom takes 3 NMe₂ in exchange for the surface's halide", "what_changes": "the face or the site", "here": "HfF₄(100)"}, {"series": "On HfF₄(100), one Hf atom takes 3 of an anionic ligand in exchange for the surface's halide", "what_changes": "the ligand", "here": "NMe₂"}, {"series": "On HfF₄(100), one Hf atom takes one NMe₂ after another", "what_changes": "their number", "here": 3}], "method": {"slab": "The slab was cut from the crystal, at r²SCAN+rVV10's lattice, as a stoichiometric and nonpolar one whose ending the learned potential PET-MAD chose. Both its sides were relaxed in r²SCAN+rVV10 before its lowest atoms were held. For this record DFT relaxed all but the 54 held atoms of the slab's 160 (Hf₃₂F₁₂₈), in a periodic cell of 12.51 by 12.51 Å at 104° (1.52 nm²) that is 32.5 Å high.", "dft": "Plane-wave PAW DFT in our DFT code, with a cutoff of 570 eV (around which the plane waves fade out), the Γ point alone, Gaussian smearing of 0.02 eV and a dipole correction. Each gas is one molecule in a box, at the same cutoff. Structures were converged on r²SCAN+rVV10's own forces, to 0.03 eV/Å unless a doubt says otherwise, by our optimiser, in which a learned potential only chooses the next point. Each energy is then a single point with a search for lower electronic states, magnetic ones included. The values in HSE06-D3(BJ), rev-vdW-DF2, RPBE and ωB97M-V are such single points on r²SCAN+rVV10's structures, and not those methods' own minima or saddles. RPBE has no dispersion term, so can put a state that dispersion binds, as it does a large adsorbed molecule, far too high.", "search": "Each changed surface was searched with the potential PET-MAD-S 1.6, learned from r²SCAN without spin, with D3(BJ) added, in 432 to 528 relaxations from random starts, short hot dynamics, ligands placed anew and hops of anions. Only forms in which every ligand is whole and bonded to the reacting atom, and no other metal atom has moved by over 1.6 Å, were counted. Those counts include a deeper search, from new starts and with more moves of anions, for the surface with 2 NMe₂ on its Hf atom and 2 F fewer, the surface with 3 NMe₂ on its Hf atom and 3 F fewer and the surface without its Hf atom and 4 F. The vacancy was also searched without the limit on moves, which gained 0.1 eV at most. More starts were then made from these states' forms and their relatives' (with other ligands, or more or fewer, on this slab or a like one), and most were first relaxed and ranked with a second learned potential. Such a start led DFT to the given form of [the surface with 3 NMe₂ on its Hf atom and 3 F fewer]. This record's counts and times leave out that ranking, and the starts that weren't kept. Molecules' shapes and spins were searched with the learned potential OrbMol-v2. DFT relaxed the lowest one or few of each, and its own lowest is given. A lower form may exist.", "crystal": "The bulk crystal is HfF₄ in the space group C2/c, relaxed in r²SCAN+rVV10, with a 3×3×4 mesh of k-points."}, "known_errors": ["This sort missed our check against the temperatures at which chlorosilanes and TiCl₄ begin to etch fluoride powders, which tests only an order. Over 17 cases, the energy of an atom's whole removal from one flat face in r²SCAN+rVV10 put 28 of 38 like pairs (74%) in the measured order, where the mark was 75% and chance gives 50%. Those cases rest on seven slabs, and no other ligand or sort of surface was tested.", "A search with twice the effort and another seed led DFT to a form of one of the changed surfaces over 0.1 eV lower in 11 of 46 repeated cases (by up to 1.33 eV). Those repeats were made without any deeper search. On halides, slabs with 1.5 to 2.1 times the atoms changed 12 cases' energies by 0.076 eV on average (2.1% of their mean size), and by at most 0.22. VASP, on the same structures and where it found the same total moments, changed 26 cases' energies by 0.035 eV on average (1.3% of their mean size), and by at most 0.18. A finer k-mesh changed 24 cases' energies by 0.007 eV on average (0.2% of their mean size), and by at most 0.08.", "With two or more ligands on the atom, one search alone can miss a far lower form. ", "Molecules and crystals passed our check of the changes between like cases, against measured or tabulated enthalpies, which include the vibrations that these energies lack. r²SCAN+rVV10's mean errors, with their shares of the enthalpies' mean size, were 0.17 eV (5%) for 19 sublimations of halides, 0.10 eV (9%) for 13 gaseous dimers and adducts, 0.31 eV (33%) for 9 gas reactions that each exchange two to four F for Cl (half of it from InF₃ alone) and 0.33 eV (35%) for 4 reactions that form gaseous acetylacetonates. In the first two groups its values mostly lie above the enthalpies. On r²SCAN+rVV10's structures the four shares were 4, 8, 50 and 52% in HSE06-D3(BJ); 11, 10, 39 and 46% in rev-vdW-DF2; 43, 42, 41 and 53% in RPBE; 4, 5, 35 and 24% in ωB97M-V.", "Energies are electronic ones, extrapolated to no smearing, with no zero-point, thermal or entropy terms and no spin–orbit coupling. They hold for this slab and coverage, and the slab's size wasn't varied for this case.", "These are differences between minima. No barrier was calculated, nor any decomposition of the ligands, and each gas is the one written molecule, though some would condense or form larger ones."], "values": [{"quantity": "energy to take up the last ligand from its acid", "definition": "[the surface with 2 NMe₂ on its Hf atom and 2 F fewer] + HNMe₂ → [the surface with 3 NMe₂ on its Hf atom and 3 F fewer] + HF", "eV": {"r²SCAN+rVV10": 1.81, "HSE06-D3(BJ)": 1.59, "rev-vdW-DF2": 1.47, "RPBE": 1.4, "ωB97M-V": 1.76}, "agreement": "The 4 methods with dispersion agree on the sign, and span 0.34 eV, or 19% of r²SCAN+rVV10's value. RPBE, without dispersion, has the same sign as r²SCAN+rVV10."}, {"quantity": "energy for the atom to leave with its ligands", "definition": "[the surface with 3 NMe₂ on its Hf atom and 3 F fewer] → [the surface without its Hf atom and 4 F] + HfF(NMe₂)₃", "eV": {"r²SCAN+rVV10": 3.6, "HSE06-D3(BJ)": 3.29, "rev-vdW-DF2": 2.83, "RPBE": 0.22, "ωB97M-V": 3.74}, "agreement": "The 4 methods with dispersion agree on the sign, and span 0.91 eV, or 25% of r²SCAN+rVV10's value. RPBE, without dispersion, has the same sign as r²SCAN+rVV10."}, {"quantity": "energy for the atom to leave as its plain halide", "definition": "[the starting surface] → [the surface without its Hf atom and 4 F] + HfF₄", "eV": {"r²SCAN+rVV10": 3.65, "HSE06-D3(BJ)": 3.23, "rev-vdW-DF2": 2.69, "RPBE": 0.81, "ωB97M-V": 3.69}, "agreement": "The 4 methods with dispersion agree on the sign, and span 1.00 eV, or 27% of r²SCAN+rVV10's value. RPBE, without dispersion, has the same sign as r²SCAN+rVV10."}, {"quantity": "energy of the whole removal from this site", "definition": "[the starting surface] + 3 HNMe₂ → [the surface without its Hf atom and 4 F] + HfF(NMe₂)₃ + 3 HF", "eV": {"r²SCAN+rVV10": 7.1, "HSE06-D3(BJ)": 6.5, "rev-vdW-DF2": 6.0, "RPBE": 4.56, "ωB97M-V": 7.12}, "agreement": "The 4 methods with dispersion agree on the sign, and span 1.12 eV, or 16% of r²SCAN+rVV10's value. RPBE, without dispersion, has the same sign as r²SCAN+rVV10."}, {"quantity": "energy of the whole removal from the bulk crystal", "definition": "[one Hf atom's share of the bulk crystal] + 3 HNMe₂ → HfF(NMe₂)₃ + 3 HF", "eV": {"r²SCAN+rVV10": 6.17, "HSE06-D3(BJ)": 5.65, "rev-vdW-DF2": 5.28, "RPBE": 4.24, "ωB97M-V": 6.2}, "agreement": "The 4 methods with dispersion agree on the sign, and span 0.92 eV, or 15% of r²SCAN+rVV10's value. RPBE, without dispersion, has the same sign as r²SCAN+rVV10."}, {"quantity": "energy to take up the last ligand from another reagent", "definition": "[the surface with 2 NMe₂ on its Hf atom and 2 F fewer] + Ga(NMe₂)₃ → [the surface with 3 NMe₂ on its Hf atom and 3 F fewer] + GaF(NMe₂)₂", "eV": {"r²SCAN+rVV10": 1.08, "HSE06-D3(BJ)": 0.91, "rev-vdW-DF2": 0.78, "RPBE": 0.49, "ωB97M-V": 1.06}, "agreement": "The 4 methods with dispersion agree on the sign, and span 0.30 eV, or 28% of r²SCAN+rVV10's value. RPBE, without dispersion, has the same sign as r²SCAN+rVV10."}, {"quantity": "energy of the whole removal from this site by that reagent", "definition": "[the starting surface] + 3 Ga(NMe₂)₃ → [the surface without its Hf atom and 4 F] + HfF(NMe₂)₃ + 3 GaF(NMe₂)₂", "eV": {"r²SCAN+rVV10": 4.89, "HSE06-D3(BJ)": 4.45, "rev-vdW-DF2": 3.92, "RPBE": 1.83, "ωB97M-V": 5.02}, "agreement": "The 4 methods with dispersion agree on the sign, and span 1.10 eV, or 22% of r²SCAN+rVV10's value. RPBE, without dispersion, has the same sign as r²SCAN+rVV10."}], "notes": ["In the search for the surface with 2 NMe₂ on its Hf atom and 2 F fewer, the learned potential met a form 0.31 eV below its own lowest, in which a ligand was no longer bonded to the reacting atom, and which DFT didn't calculate. That form was passed over, so the state may be metastable.", "In the search for the surface with 3 NMe₂ on its Hf atom and 3 F fewer, the learned potential met a form 0.64 eV below the given one, in which a ligand was no longer bonded to the reacting atom, and which DFT didn't calculate. That form was passed over, so the state may be metastable.", "With 3 NMe₂, the Hf atom has moved 2.7 Å from its site, and is already partly removed."], "states": {"about": "All of these are r²SCAN+rVV10's, unless a key names another method. An atom's number is its place in the cell, and a bonded neighbour is any atom within about 1.3 times the sum of the covalent radii. A slab's gap and edges are those of the whole thin slab at its k-points, surface states and underside included, so they aren't the material's own. Where a molecule has no bound empty level, its LUMO is a state of its box. The dipole is the whole cell's, and is positive where its positive end is on top. Numbers differ from state to state. Positions are those of the reacting atom, its ligands and their bonded neighbours, or of the atoms around a vacancy, with the vacuum along +z.", "each": [{"state": "the starting surface", "formula": "Hf₃₂F₁₂₈", "bonded_neighbours_Å": {"Hf30": "F148 1.87, F128 2.01, F134 2.02, F117 2.02, F139 2.04, F109 2.11"}, "bonds_that_tie_it_to_the_surface_Å": {"Hf30": [2.01, 2.02, 2.02, 2.04, 2.11]}, "bader_charges_e": {"Hf30": 2.91}, "gap_eV": {"r²SCAN+rVV10": 6.05, "HSE06-D3(BJ)": 7.61}, "band_edges_from_the_vacuum_eV": {"r²SCAN+rVV10": {"highest_filled": -10.83, "lowest_empty": -4.78}, "HSE06-D3(BJ)": {"highest_filled": -11.99, "lowest_empty": -4.38}}, "dipole_e_Å": 0.0, "positions_Å": "Hf30 4.20 6.51 17.83; F109 5.38 6.00 16.17; F117 4.10 4.52 18.15; F128 5.95 7.34 18.35; F134 3.69 8.34 17.14; F139 2.76 6.08 16.46; F148 3.32 6.80 19.46"}, {"state": "the surface with 2 NMe₂ on its Hf atom and 2 F fewer", "formula": "Hf₃₂C₄H₁₂N₂F₁₂₆", "other_starts_relaxed_by_dft_lie_higher_by_eV": [0.0, 0.51, 0.79], "bonded_neighbours_Å": {"Hf30": "N168 1.99, N159 2.23, F133 2.03, F116 2.06, F138 2.10, F109 2.16"}, "bonds_that_tie_it_to_the_surface_Å": {"Hf30": [2.03, 2.06, 2.1, 2.16]}, "ligands'_bonds_to_metal_atoms_Å": ["NMe₂: N159–Hf21 2.30, N159–Hf30 2.23", "NMe₂: N168–Hf30 1.99"], "rise_from_its_starting_place_Å": 0.1, "bader_charges_e": {"Hf30": 2.71, "N159": -1.26, "N168": -1.25, "sum over the ligands": -0.97}, "gap_eV": {"r²SCAN+rVV10": 2.44, "HSE06-D3(BJ)": 3.49}, "dipole_e_Å": 0.74}, {"state": "the surface with 3 NMe₂ on its Hf atom and 3 F fewer", "formula": "Hf₃₂C₆H₁₈N₃F₁₂₅", "other_starts_relaxed_by_dft_lie_higher_by_eV": [0.3, 0.57, 1.14, 1.19], "bonded_neighbours_Å": {"Hf30": "F145 1.90, F140 2.16, F132 2.22, N158 2.00, N176 2.24, N167 2.29"}, "bonds_that_tie_it_to_the_surface_Å": {"Hf30": [2.16, 2.22]}, "ligands'_bonds_to_metal_atoms_Å": ["NMe₂: N158–Hf30 2.00", "NMe₂: N167–Hf29 2.19, N167–Hf30 2.29", "NMe₂: N176–Hf21 2.26, N176–Hf30 2.24"], "rise_from_its_starting_place_Å": 1.73, "bader_charges_e": {"Hf30": 2.62, "N158": -1.26, "N167": -1.31, "N176": -1.28, "sum over the ligands": -1.52}, "gap_eV": {"r²SCAN+rVV10": 2.39, "HSE06-D3(BJ)": 3.42}, "band_edges_from_the_vacuum_eV": {"r²SCAN+rVV10": {"highest_filled": -6.01, "lowest_empty": -3.62}, "HSE06-D3(BJ)": {"highest_filled": -6.63, "lowest_empty": -3.21}}, "dipole_e_Å": 0.97, "positions_Å": "Hf21 7.44 8.64 17.91; Hf29 2.58 10.22 17.02; Hf30 4.35 8.63 19.56; F132 3.56 8.51 17.49; F140 5.81 9.81 18.48; F145 3.25 7.24 20.23; N158 5.22 9.26 21.26; C159 6.16 10.35 21.45; C160 4.98 8.57 22.52; H161 6.35 10.89 20.52; H162 7.12 9.97 21.81; H163 5.78 11.07 22.19; H164 4.28 7.74 22.40; H165 4.56 9.26 23.27; H166 5.92 8.17 22.93; N167 2.83 10.31 19.20; C168 3.33 11.56 19.82; C169 1.65 9.87 20.00; H170 3.53 11.39 20.88; H171 2.59 12.36 19.72; H172 4.26 11.88 19.35; H173 1.93 9.78 21.05; H174 1.28 8.90 19.66; H175 0.84 10.60 19.92; N176 5.91 7.22 18.79; C177 5.20 6.28 17.90; C178 6.39 6.41 19.94; H179 4.93 6.74 16.95; H180 4.26 5.94 18.36; H181 5.81 5.40 17.73; H182 6.84 7.04 20.71; H183 7.15 5.68 19.61; H184 5.56 5.84 20.37"}, {"state": "HNMe₂", "formula": "C₂H₇N", "bonded_neighbours_Å": {"H1": "N2 1.01"}, "bader_charges_e": {"H1": 0.34, "N2": -1.03}}, {"state": "HF", "formula": "HF", "bonded_neighbours_Å": {"H1": "F2 0.92"}, "bader_charges_e": {"H1": 0.72, "F2": -0.72}}, {"state": "the surface without its Hf atom and 4 F", "formula": "Hf₃₁F₁₂₄", "other_starts_relaxed_by_dft_lie_higher_by_eV": [0.05, 0.13, 0.31], "bonded_neighbours_Å": {"F136": "Hf30 1.91", "F115": "Hf24 1.88", "Hf21": "F126 1.88, F138 1.89, F108 2.01, F109 2.11, F125 2.13, F112 2.14", "Hf24": "F115 1.88, F140 1.89, F141 2.03, F116 2.07, F121 2.11, F130 2.13", "Hf29": "F143 1.86, F129 2.03, F123 2.05, F128 2.06, F127 2.06, F137 2.08", "Hf22": "F52 2.02, F50 2.03, F112 2.04, F53 2.04, F45 2.08, F118 2.08, F111 2.09", "F126": "Hf21 1.88", "Hf25": "F139 1.88, F131 1.91, F122 2.13, F141 2.14, F117 2.15, F114 2.16, F108 2.20"}, "gap_eV": {"r²SCAN+rVV10": 5.8, "HSE06-D3(BJ)": 7.39}, "dipole_e_Å": -0.1, "positions_Å": "Hf21 -1.84 -3.47 17.81; Hf22 -2.16 -6.42 15.01; Hf24 2.93 2.53 17.92; Hf25 -0.41 0.39 17.89; Hf29 2.57 10.26 16.90; F115 2.97 4.06 19.01; F126 -1.27 -4.56 19.22; F136 2.88 6.15 16.21"}, {"state": "HfF(NMe₂)₃", "formula": "HfC₆H₁₈N₃F", "bonded_neighbours_Å": {"Hf1": "F2 1.93, N3 2.02, N21 2.02, N12 2.02"}, "bader_charges_e": {"Hf1": 2.47, "F2": -0.75, "N3": -1.27, "N12": -1.27, "N21": -1.27}, "homo_lumo_gap_eV": {"r²SCAN+rVV10": 4.82, "HSE06-D3(BJ)": 5.19}, "positions_Å": "Hf1 9.90 9.03 9.79; F2 10.90 7.63 8.92; N3 8.02 8.43 10.21; C4 7.94 7.15 10.89; C5 6.72 8.98 9.92; H6 7.41 6.40 10.29; H7 7.43 7.22 11.86; H8 8.95 6.75 11.08; H9 6.13 9.15 10.84; H10 6.13 8.31 9.28; H11 6.82 9.94 9.41; N12 10.77 9.58 11.52; C13 12.20 9.84 11.42; C14 10.29 9.68 12.88; H15 12.54 9.74 10.38; H16 12.79 9.15 12.03; H17 12.44 10.87 11.74; H18 9.22 9.46 12.92; H19 10.81 8.98 13.55; H20 10.44 10.69 13.29; N21 9.77 10.67 8.62; C22 10.09 12.06 8.83; C23 9.35 10.40 7.26; H24 9.22 12.71 8.65; H25 10.90 12.40 8.16; H26 10.42 12.22 9.86; H27 10.12 10.66 6.53; H28 8.43 10.95 7.00; H29 9.13 9.33 7.12"}, {"state": "HfF₄", "formula": "HfF₄", "bonded_neighbours_Å": {"Hf1": "F5 1.89, F2 1.89, F4 1.89, F3 1.89"}, "bader_charges_e": {"Hf1": 2.78, "F5": -0.69}}, {"state": "Ga(NMe₂)₃", "formula": "GaC₆H₁₈N₃", "bonded_neighbours_Å": {"Ga1": "N11 1.81, N20 1.81, N2 1.81"}, "bader_charges_e": {"Ga1": 1.65, "N20": -1.27}}, {"state": "GaF(NMe₂)₂", "formula": "GaC₄H₁₂N₂F", "bonded_neighbours_Å": {"Ga1": "F2 1.76, N3 1.79, N12 1.79"}, "bader_charges_e": {"Ga1": 1.75, "F2": -0.75, "N12": -1.28}}]}, "run_times": ["r²SCAN+rVV10 relaxation in our DFT code, with the learned potential PET-MAD choosing the steps, 18 runs (155 to 184 atoms): 59 to 469 s each on 16 vCPUs (AMD EPYC, AMD EPYC 9755, Intel Xeon).", "r²SCAN+rVV10 single point in our DFT code, with a search for lower electronic states, 18 runs (155 to 184 atoms): 144 to 599 s each on 16 vCPUs (AMD EPYC, AMD EPYC 9755, Intel Xeon).", "search for low forms with the learned potential PET-MAD and D3(BJ), 7 runs (155 to 184 atoms): 1,663 to 7,213 s each on 16 vCPUs (AMD EPYC, Intel Xeon).", "search for low forms with the learned potential PET-MAD and D3(BJ), 3 runs (155 to 160 atoms): 2,916 to 3,122 s each on 32 vCPUs (AMD EPYC).", "rev-vdW-DF2 single point in our DFT code, with a search for lower electronic states, 5 runs (155 to 184 atoms): 68 to 258 s each on 16 vCPUs (AMD EPYC, AMD EPYC 9755, Intel Xeon).", "RPBE single point in our DFT code, with a search for lower electronic states, 5 runs (155 to 184 atoms): 55 to 202 s each on 16 vCPUs (AMD EPYC, AMD EPYC 9755).", "HSE06-D3(BJ) single point in our DFT code, with a search for lower electronic states, 3 runs (155 to 176 atoms): 26 to 37 s each on one H200.", "ωB97M-V single point in our DFT code, with a search for lower electronic states, 3 runs (155 to 176 atoms): 72 to 75 s each on one H200.", "HSE06-D3(BJ) single point in our DFT code, with a search for lower electronic states, 2 runs (155 to 184 atoms): 26 to 30 s each on one H100.", "ωB97M-V single point in our DFT code, with a search for lower electronic states, 2 runs (155 to 184 atoms): 77 to 81 s each on one H100.", "search for a molecule's low forms with the learned potential OrbMol-v2, 6 runs (2 to 29 atoms): 16 to 224 s each on 8 vCPUs (AMD EPYC, Intel Xeon).", "r²SCAN+rVV10 relaxation of a molecule in our DFT code, with the learned potential OrbMol-v2 choosing the steps, 6 runs (2 to 29 atoms): 12 to 104 s each on 16 vCPUs (AMD EPYC).", "r²SCAN+rVV10 single point of a molecule in our DFT code, with a search for lower electronic states, 3 runs (2 to 10 atoms): 32 to 57 s each on 8 vCPUs (AMD EPYC).", "rev-vdW-DF2 single point of a molecule in our DFT code, with a search for lower electronic states, 3 runs (2 to 10 atoms): 18 to 26 s each on 8 vCPUs (AMD EPYC).", "RPBE single point of a molecule in our DFT code, with a search for lower electronic states, 3 runs (2 to 10 atoms): 9 to 13 s each on 8 vCPUs (AMD EPYC).", "HSE06-D3(BJ) single point of a molecule in our DFT code, with a search for lower electronic states, 2 runs (2 to 10 atoms): 19 to 29 s each on 8 vCPUs (AMD EPYC).", "ωB97M-V single point of a molecule in our DFT code, with a search for lower electronic states, 2 runs (2 to 10 atoms): 66 to 83 s each on 8 vCPUs (AMD EPYC).", "r²SCAN+rVV10 single point of a molecule in our DFT code, with a search for lower electronic states, 3 runs (20 to 29 atoms): 36 to 203 s each on 16 vCPUs (AMD EPYC, Intel Xeon).", "rev-vdW-DF2 single point of a molecule in our DFT code, with a search for lower electronic states, 3 runs (20 to 29 atoms): 24 to 49 s each on 16 vCPUs (AMD EPYC).", "RPBE single point of a molecule in our DFT code, with a search for lower electronic states, 3 runs (20 to 29 atoms): 15 to 23 s each on 16 vCPUs (AMD EPYC).", "HSE06-D3(BJ) single point of a molecule in our DFT code, with a search for lower electronic states, 4 runs (5 to 29 atoms): 11 to 19 s each on one H200.", "ωB97M-V single point of a molecule in our DFT code, with a search for lower electronic states, 3 runs (20 to 29 atoms): 17 to 29 s each on one H200.", "ωB97M-V single point of a molecule in our DFT code, with a search for lower electronic states (5 atoms): 17 s on one H100.", "r²SCAN+rVV10 single point of the bulk crystal in our DFT code, with a search for lower electronic states (30 atoms): 32 s on 16 vCPUs (AMD EPYC).", "rev-vdW-DF2 single point of the bulk crystal in our DFT code, with a search for lower electronic states (30 atoms): 13 s on 16 vCPUs (AMD EPYC).", "RPBE single point of the bulk crystal in our DFT code, with a search for lower electronic states (30 atoms): 12 s on 16 vCPUs (AMD EPYC).", "HSE06-D3(BJ) single point of the bulk crystal in our DFT code, with a search for lower electronic states (30 atoms): 26 s on one H200.", "ωB97M-V single point of the bulk crystal in our DFT code, with a search for lower electronic states (30 atoms): 43 s on one H200."]}